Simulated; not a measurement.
{"formula": "LiUO2(BO3)", "space_group": "P2_1/c", "property": "relaxed structure and formation energy", "method": {"name": "r²SCAN", "program": "dft", "known_error": "On compounds of Pa to Cm in our tests, with or without rVV10, it missed over 50 measured formation enthalpies by 0.07 to 0.08 eV per atom and 147 volumes by 2.2% on average."}, "notes": ["A learned potential took the relaxation's first steps, and DFT finished it. No distortion of lower symmetry was looked for, except any that an order of spins or orbitals brings, so the crystal may be unstable against one.", "The values with spin–orbit coupling rest on a further run, with no atom moved. All the others leave it out. With Pa to Cm we haven't tested the coupling's effect on the formation energy against measurement, and it can differ much between functionals and between programs.", "The hull is built from a list of measured and predicted phases of these elements, in the same method. Most of those were relaxed by a learned potential and then loosely by DFT, which in a few left the potential's cell as it was.", "In our tests the cohesive energies of Th to Cm missed by up to 1 eV per atom.", "A label such as O1 counts that element's sites, in the structure's order.", "The formation energy is relative to bcc Li, α-U, α-rhombohedral B and O₂ molecules.", "Our list of phases has no other structure of this formula, so none was compared.", "Uranium has no stable isotope, so this crystal is radioactive.", "Where empty 5f levels set the gap, that in r²SCAN can be far narrower than a hybrid functional's, and we haven't tested it against measurement.", "With spin–orbit coupling a gap in r²SCAN is usually too narrow, so it needn't be nearer the real one than the gap without."], "values": {"formation_energy_eV_per_atom": -2.923, "energy_above_hull_meV_per_atom": 0, "cohesive_energy_eV_per_atom": 6.35, "band_gap_eV": 2.34, "gap_is_direct": false, "least_direct_gap_eV": 2.35, "density_g_per_cm3": 5.52, "volume_Å3_per_atom": 12.63, "magnetic_order": "none", "formation_energy_with_spin_orbit_eV_per_atom": -2.94, "band_gap_with_spin_orbit_eV": 2.14, "least_direct_gap_with_spin_orbit_eV": 2.16, "dimensions_of_bonding": 3, "is_polar": false, "nearest_neighbours_Å": {"B–O": 1.37, "U–O": 1.8, "Li–O": 1.96}, "neighbours": {"Li": "4 O (1 at 1.96, 1 at 2.00 and 2 at 2.05 Å) [LiO₄ tetrahedron, angles 102 to 119°; 1 more O at 2.77 Å]", "U": "7 O (2 at 1.80 to 1.81 and 5 at 2.29 to 2.42 Å, the nearest two 177° apart) [distorted UO₇ pentagonal bipyramid]", "B": "3 O (2 at 1.37 and 1 at 1.38 Å)", "O1": "1 B at 1.37 Å, 2 Li at 2.05 Å and 1 U at 2.35 Å", "O2 and O4": "1 U at 1.80 to 1.81 Å and 1 Li at 1.96 to 2.00 Å", "O3 and O5": "1 B at 1.37 to 1.38 Å and 2 U at 2.29 to 2.42 Å"}, "shortest_distances_of_other_pairs_Å": {"Li–Li": 3.45, "Li–U": 3.51, "U–U": 3.85}, "lowest_mixture_of_other_formulas": [{"formula": "Li3B7O12", "space_group": "P-1", "share_of_atoms": 0.393, "formation_energy_eV_per_atom": -2.594, "structure_is_from": "the Materials Project"}, {"formula": "UO3", "space_group": "I4/mmm", "share_of_atoms": 0.357, "formation_energy_eV_per_atom": -3.24, "structure_is_from": "our own calculations"}, {"formula": "Li2UO4", "space_group": "Pnma", "share_of_atoms": 0.25, "formation_energy_eV_per_atom": -2.919, "structure_is_from": "the Materials Project"}], "energy_above_that_mixture_meV_per_atom": -18}, "measured": ["Measured at an unlisted temperature: a = 5.767 Å, b = 10.574 Å, c = 6.835 Å and β = 105.04° (Acta Crystallographica C 46, 372, 1990; COD 1001413). The relaxed volume is 0.4% larger. In the measured cell, the relaxed fractional coordinates put every atom within 0.06 Å of its measured place.", "Measured: volume 12.58 Å³/atom (diffraction)."], "structure": {"cell": {"a": 5.778, "b": 10.586, "c": 6.848, "beta": 105.25}, "sites": [["Li", "4e", 0.0514, 0.2289, 0.125], ["U", "4e", 0.3997, 0.5655, 0.7285], ["B", "4e", 0.2794, 0.6476, 0.2001], ["O", "4e", 0.147, 0.7435, 0.67], ["O", "4e", 0.1617, 0.05, 0.1791], ["O", "4e", 0.3472, 0.5856, 0.0477], ["O", "4e", 0.3517, 0.1759, 0.7143], ["O", "4e", 0.3588, 0.5903, 0.3863]], "relaxed_in": "r²SCAN", "before_relaxation": {"source": "a measured one from the Crystallography Open Database", "space_group": "P2_1/c", "cell": {"a": 5.767, "b": 10.574, "c": 6.835, "beta": 105.04}, "sites": [["Li", "4e", 0.0583, 0.232, 0.1242], ["U", "4e", 0.4015, 0.5654, 0.729], ["B", "4e", 0.2833, 0.6441, 0.2024], ["O", "4e", 0.1494, 0.7427, 0.6698], ["O", "4e", 0.1651, 0.0506, 0.1777], ["O", "4e", 0.3481, 0.5847, 0.0468], ["O", "4e", 0.3521, 0.1734, 0.7128], ["O", "4e", 0.3627, 0.5895, 0.3886]]}}, "notes_on_the_results": {"notes": ["Through its 4 O, Li shares corners with 2 Li (Li–O–Li 115°), 4 U and 2 B. Through its 7 O, U shares edges with 2 U and 1 B, and corners with 4 Li and 3 B. Through its 3 O, B shares an edge with 1 U, and corners with 2 Li and 3 U.", "The relaxed crystal is itself among the listed phases, one from the Materials Project, and the Materials Project or the COD lists a sample in its space group.", "No moments survive from a start with parallel spins.", "The band gap is indirect, from Γ to the zone-boundary point k = (0.5, 0, 0). The least direct gap lies at Γ. Here k is in the reciprocal axes of the conventional cell."]}, "run_times": {"relaxation_and_ground_state": ["The learned potential PET-OMat, first guess at the structure, which DFT may not use (32 atoms): 8 s on 4 vCPUs (Intel Xeon).", "r²SCAN single point, 2 runs (32 atoms): 26 s (24 k-points, spin-polarised) and 50 s (96 k-points) on 16 vCPUs (AMD EPYC).", "r²SCAN single point (32 atoms, 20 k-points): 39 s on 4 vCPUs (AMD EPYC).", "r²SCAN relaxation (32 atoms, 24 k-points, 9 steps): 69 s on 16 vCPUs (AMD EPYC).", "r²SCAN single point with band energies, 2 runs (32 atoms, 24 k-points): 18 s (bands at 16 k-points) and 24 s (bands at 68 k-points) on 16 vCPUs (AMD EPYC).", "r²SCAN+SOC single point with band energies, 2 runs (32 atoms, 20 k-points): 2.5 min (bands at 14 k-points) and 19 min (with a search for the band edges over many further k-points) on 16 vCPUs (AMD EPYC).", "Together these used 6.7 vCPU-hours."]}}